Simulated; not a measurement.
{"formula": "Ru7B3", "space_group": "P6_3mc", "property": "core-level shift in X-ray photoemission", "of": {"line": "B 1s", "reference": "ZrB₂, in space group 191"}, "method": {"name": "r²SCAN without spin–orbit coupling, with a core electron lifted to the Fermi level on one atom in a supercell of 120 atoms, and the valence electrons relaxed (ΔSCF). Our own script subtracts the reference crystal's result", "program": "VASP 6.6.1", "known_error": "In our tests on 43 lines of metals it missed the measured shifts by 0.3 eV on average, and Pd's and Pt's in intermetallics were about 0.6 too high."}, "notes": ["A positive shift is a higher binding energy than the reference's. The initial-state part is from the level's depth in the ground state, and the screening part is positive where the hole is screened less well than in the reference. Satellites, vibrations and surfaces are left out.", "The level's depth is from the crystal's own cell, and the screening part from two runs of the supercell with the same settings, with the hole and without. There the hole's atom is a species of its own, and the others may have softer PAW files.", "The reference was calculated at its measured structure."], "structure": {"cell": {"a": 7.461, "c": 4.702}, "sites": [["Ru", "2b", "1/3", "2/3", 0], ["Ru", "6c", 0.1215, 0.8785, 0.1711], ["Ru", "6c", 0.457, 0.543, 0.4979], ["B", "6c", 0.1897, 0.8103, 0.7604]], "relaxed_in": "r²SCAN", "starting_structure": "a measured one from the Crystallography Open Database"}, "values": {"binding_energy_from_the_fermi_level_eV": 187.96, "binding_energy_shift_eV": 0.06, "initial_state_part_eV": 0.32, "screening_part_eV": -0.26, "counted_from": "the Fermi level", "reference_counted_from": "the Fermi level"}, "ground_state": {"method": "r²SCAN", "program": "our DFT code", "energy_above_hull_meV_per_atom": 72, "magnetic_order": "none"}, "run_times": {"this_property": ["VASP, r²SCAN ground state with its core levels, 2 runs: 29 s (3 atoms, 8,379 k-points) and 5.3 min (20 atoms, 539 k-points) on 16 vCPUs (AMD EPYC).", "VASP, r²SCAN ΔSCF core-level binding energy from a ground state and a core-hole run, 2 runs: 12 min (81 atoms, 48 k-points) and 56 min (120 atoms, 36 k-points) on 16 vCPUs.", "Together these used 20 vCPU-hours.", "Its runs, timed or not, include those on its reference."]}}